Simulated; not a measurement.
{"formula": "TaMoO5", "space_group": "C2/c", "property": "phonon spectrum", "method": {"name": "harmonic phonons by finite displacements in r²SCAN+U", "program": "Our DFT code for the forces and phonopy 4.13 for the interpolation, with our own scripts for the force constants and sums", "known_error": "In our tests of r²SCAN, 11 of 136 crystals with a measured structure had an imaginary mode, and in 7 crystals whose lowest mode was at 20i to 73i cm⁻¹, VASP's lay within 9 cm⁻¹ of it."}, "notes": ["The force constants are from frozen waves at 6 distinct wavevectors, on a superlattice that is at least 10 Å across.", "The LO–TO splitting is from Born charges and ε∞ found by perturbation theory in our DFT code with PBEsol+U, on the crystal as relaxed in PBEsol+U, with a U of 4.38 eV on Mo, so the longitudinal modes and the highest frequency are less sure than the rest.", "The zone's boundary is listed only where a wave doubles the cell.", "The dispersion's lines are in the reciprocal axes of the conventional cell, and run from Γ up to the wave that doubles the primitive cell. A point with * is interpolated, which is least sure for the lowest branches, and can make a real mode imaginary. At ζ = 0 the longitudinal modes have their shift for that direction.", "A negative frequency is an imaginary one.", "Wavevectors q are in the reciprocal axes of the conventional cell.", "The values leave out spin–orbit coupling.", "The remaining notes are on the crystal's structure and ground state.", "The gap in r²SCAN+U may be too narrow, but a U on Mo or W can also open a gap in a crystal that is really a metal.", "r²SCAN+U can choose the wrong magnetic order, or give one to a crystal that really has none.", "A U can give moments to a compound with one d electron that really has none, as it does the metal SrVO₃, and VO₂, whose ions really pair."], "caution": "Some of these results are doubtful; see the notes after them.", "structure": {"cell": {"a": 8.416, "b": 6.228, "c": 7.149, "beta": 115.06}, "sites": [["Ta", "4e", 0, 0.4705, 0.25], ["Mo", "4a", 0, 0, 0], ["O", "4e", 0, 0.1411, 0.25], ["O", "8f", 0.0171, 0.3168, 0.9534], ["O", "8f", 0.2424, 0.0309, 0.6309]], "relaxed_in": "r²SCAN+U (U = 2.7 eV on Mo)", "starting_structure": "a calculated one from the Alexandria database"}, "values": {"has_imaginary_modes": true, "most_imaginary_frequency_cm-1": -166, "most_imaginary_at": "Γ", "highest_frequency_cm-1": 969, "optical_frequencies_at_gamma_cm-1": [-166, 91, 98, 110, 124, 142, 148, 165, 175, 187, 192, 202, 220, 237, 271, 287, 290, 298, 343, 344, 355, 356, 359, 387, 416, 418, 438, 511, 515, 529, 548, 567, 628, 661, 666, 673, 862, 901, 931], "frequencies_at_zone_boundary_cm-1": {"q = (1/2, 1/2, 0)": [-93, -42, 77, 98, 112, 136, 145, 160, 180, 189, 191, 203, 204, 224, 242, 248, 260, 261, 273, 280, 303, 306, 337, 337, 357, 399, 404, 410, 426, 448, 486, 522, 538, 599, 612, 630, 646, 713, 781, 890, 915, 944], "q = (1, 0, 0)": [-86, 43, 44, 70, 79, 121, 148, 156, 162, 192, 193, 207, 209, 240, 260, 263, 280, 282, 302, 304, 321, 321, 333, 351, 361, 371, 383, 392, 408, 427, 500, 515, 525, 567, 595, 633, 670, 684, 813, 857, 898, 968], "q = (1, 0, 1/2)": [-50, -50, 98, 98, 100, 100, 159, 159, 187, 187, 205, 205, 236, 236, 256, 256, 281, 281, 310, 310, 324, 324, 336, 336, 344, 344, 404, 404, 420, 420, 504, 504, 538, 538, 605, 605, 683, 683, 841, 841, 939, 939], "q = (0, 0, 1/2)": [-42, -42, 94, 94, 111, 111, 141, 141, 150, 150, 161, 161, 192, 192, 232, 232, 243, 243, 280, 280, 322, 322, 363, 363, 389, 389, 401, 401, 418, 418, 510, 510, 540, 540, 639, 639, 679, 679, 833, 833, 923, 923], "q = (1/2, 1/2, 1/2)": [-14, 41, 88, 96, 126, 127, 148, 156, 165, 171, 195, 195, 208, 221, 226, 258, 261, 266, 280, 281, 303, 323, 332, 341, 347, 366, 401, 425, 440, 440, 512, 515, 542, 571, 616, 621, 688, 689, 759, 886, 897, 953]}, "dispersion_cm-1": {"(ζ, 0, 0)": {"ζ = 0": [0, 0, 0, 91, 98, 110, 124, 142, 148, 165, 175, 187, 191, 202, 215, 237, 271, 283, 290, 298, 332, 343, 355, 356, 357, 387, 395, 416, 418, 438, 511, 515, 538, 567, 628, 661, 665, 673, 862, 901, 915, 931], "ζ = 1/2*": [27, 41, 57, 78, 96, 123, 139, 146, 152, 169, 192, 213, 216, 225, 235, 247, 260, 279, 280, 288, 305, 311, 354, 359, 378, 383, 400, 402, 424, 428, 508, 514, 531, 538, 622, 640, 670, 681, 814, 866, 947, 951], "ζ = 1": [-86, 43, 44, 70, 79, 121, 148, 156, 162, 192, 193, 207, 209, 240, 260, 263, 280, 282, 302, 304, 321, 321, 333, 351, 361, 371, 383, 392, 408, 427, 500, 515, 525, 567, 595, 633, 670, 684, 813, 857, 898, 968]}, "(0, ζ, 0)": {"ζ = 0": [-166, 0, 0, 0, 91, 98, 110, 124, 148, 165, 175, 175, 192, 202, 220, 231, 261, 287, 290, 292, 309, 344, 355, 356, 358, 359, 387, 418, 419, 438, 515, 529, 548, 566, 628, 661, 666, 673, 721, 898, 901, 931], "ζ = 1/2*": [-60, 69, 94, 108, 134, 136, 156, 160, 171, 175, 192, 201, 206, 217, 231, 233, 254, 256, 268, 286, 291, 322, 325, 344, 354, 379, 397, 410, 436, 447, 522, 552, 555, 586, 597, 625, 637, 710, 741, 870, 896, 965], "ζ = 1": [-86, 43, 44, 70, 79, 121, 148, 156, 162, 192, 193, 207, 209, 240, 260, 263, 280, 282, 302, 304, 321, 321, 333, 351, 361, 371, 383, 392, 408, 427, 500, 515, 525, 567, 595, 633, 670, 684, 813, 857, 898, 968]}, "(0, 0, ζ)": {"ζ = 0": [-26, 0, 0, 0, 91, 98, 124, 124, 142, 148, 167, 175, 187, 202, 220, 237, 256, 271, 290, 298, 318, 343, 355, 356, 357, 381, 387, 416, 418, 438, 511, 515, 530, 567, 628, 661, 663, 673, 792, 862, 901, 931], "ζ = 1/4*": [-40, 50, 59, 66, 94, 107, 117, 129, 142, 163, 167, 180, 182, 193, 216, 233, 260, 263, 277, 285, 322, 331, 357, 364, 374, 386, 387, 410, 419, 432, 509, 513, 533, 555, 634, 649, 673, 676, 807, 853, 912, 929], "ζ = 3/8*": [-57, 35, 75, 90, 113, 115, 128, 138, 143, 154, 160, 173, 191, 194, 221, 231, 244, 262, 270, 286, 323, 323, 359, 366, 381, 390, 396, 403, 417, 425, 509, 511, 536, 546, 637, 643, 677, 678, 820, 844, 918, 926], "ζ = 1/2": [-42, -42, 94, 94, 111, 111, 141, 141, 150, 150, 161, 161, 192, 192, 232, 232, 243, 243, 280, 280, 322, 322, 363, 363, 389, 389, 401, 401, 418, 418, 510, 510, 540, 540, 639, 639, 679, 679, 833, 833, 923, 923]}}, "density_of_states": {"bin_width_cm-1": 50, "percent_of_modes": [2, 4, 9, 10, 9, 11, 9, 7, 8, 0, 7, 3, 4, 4, 1, 1, 1, 2, 3, 1], "percent_imaginary": 2.4}, "mean_frequency_cm-1": null, "zero_point_energy_meV_per_atom": null, "vibrational_entropy_J_per_K_mol_atoms": null, "isochoric_heat_capacity_J_per_K_mol_atoms": null}, "ground_state": {"method": "r²SCAN+U", "program": "our DFT code", "energy_above_hull_meV_per_atom": 58, "magnetic_order": "ferromagnetic", "kind_of_order_is_decided_in_this_method": false}, "notes_on_the_results": {"notes": ["There are imaginary modes at 6 of the 6 wavevectors that were calculated. The lowest calculated mode is 166i cm⁻¹ at Γ. It has 76% of its kinetic energy on O and 21% on Ta, and moves the atoms mostly along a. O moves furthest. So the crystal would distort at 0 K, unless zero-point motion prevents it. Heat can make such a structure stable, which harmonic phonons can't show.", "The optical frequencies at Γ are without the shift of the longitudinal modes, which takes none above the highest.", "The sums over the modes don't count as values, since they need every mode to be real. With every imaginary mode, which is 2.4% of all, taken as a real one of the same size, the sums over the zone give a mean frequency of 369 cm⁻¹, a zero-point energy of 68.6 meV per atom, and at 298 K an entropy of 20.6 and a heat capacity of 18.8 J/(K·mol of atoms). The lowest gap in the spectrum runs from 450 to 486 cm⁻¹.", "The forces are those of its calculated ferromagnetic order at 0 K.", "The remaining notes are on the crystal's structure and ground state.", "The magnetic order is undecided, since the lowest states are too close to rank with confidence.", "The gap depends on the order: in r²SCAN+U and on the same k-points, another state, with opposed spins and no net moment, has a gap that is 0.33 eV wider."]}, "run_times": {"this_property": ["Our DFT code, r²SCAN+U single point, 108 runs (spin-polarised): from 14 s (14 atoms, 144 k-points) to 95 s (28 atoms, 72 k-points) on 16 vCPUs, summing to 75 min.", "Our DFT code, PBEsol+U single point, 4 runs (14 atoms, spin-polarised): from 8 s (32 k-points, light settings) to 12 s (60 k-points) on 4 vCPUs (AMD EPYC), summing to 39 s.", "Our DFT code, PBEsol+U single point (14 atoms, 245 k-points, spin-polarised): 15 s on 16 vCPUs (AMD EPYC).", "Our DFT code, PBEsol+U search for the lowest filling of the orbitals, 2 runs (14 atoms, 16 k-points, spin-polarised, light settings): 5 to 37 s each on 4 vCPUs (AMD EPYC).", "Our DFT code, PBEsol+U relaxation (14 atoms, 60 k-points, spin-polarised, 7 steps): 11 s on 16 vCPUs (AMD EPYC).", "Our DFT code, PBEsol+U single point with band energies, 3 runs (14 atoms, 245 k-points, spin-polarised): from 14 s (bands at 56 k-points) to 17 s (bands at 115 k-points) on 16 vCPUs (AMD EPYC), summing to 47 s.", "Our DFT code, PBEsol+U DFPT permittivity and Born charges with their ground state (14 atoms, 144 k-points, 144-point k-mesh for the field's response in a reduced basis, 600-point k-mesh for the sum of the electric susceptibility, spin-polarised): 3.3 min on 16 vCPUs (AMD EPYC).", "phonopy, phonon spectrum and thermal properties from given force constants (14 atoms): 5 s on 4 vCPUs (AMD EPYC).", "phonopy, phonon density of states from given force constants (14 atoms): 3 s on 4 vCPUs (AMD EPYC).", "phonopy, phonon dispersion from given force constants (14 atoms): 1 s on 4 vCPUs (AMD EPYC).", "Together these used 21 vCPU-hours."]}}